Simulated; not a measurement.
{"formula": "ZnSe", "space_group": "F-43m", "property": "the optical frequencies, with the atoms that move in each", "method": {"name": "lattice dynamics at Γ, starting from the crystal as relaxed in r²SCAN", "program": "our DFT code", "run_in": "r²SCAN", "as_run": ["Our DFT code calculated the vibrations at Γ by perturbation theory in r²SCAN, for the relaxed crystal."], "in_general": "The harmonic frequencies at the zone centre of the primitive cell are calculated in the ground state's own method and magnetic order, for a metal or an insulator. They leave out the longitudinal shift, anharmonicity and the rest of the zone, so they can't show that a crystal is stable. Against 15 or more crystals' measurements, r²SCAN's and HSE06's highest frequency was typically 2 or 3% off, more if soft. Our DFT code gives the force constants, or VASP the forces on displaced atoms, from which our own scripts take them. The scripts impose the crystal's symmetry and the acoustic sum rule, and find the modes."}, "notes": ["Our DFT code calculated the vibrations at Γ by perturbation theory in r²SCAN, for the relaxed crystal."], "values": {"lowest_optical_vibration_at_Γ_in_cm⁻¹": 204, "highest_vibration_at_Γ_without_the_longitudinal_shift_in_cm⁻¹": 204}, "structure": {"cell": {"a": 5.666}, "sites": [["Zn", "4a", 0, 0, 0], ["Se", "4c", 0.25, 0.25, 0.25]], "relaxed_in": "r²SCAN", "starting_structure": "a measured one from the Crystallography Open Database"}, "notes_on_the_results": {"notes": ["Optical vibrations at Γ in cm⁻¹: 204 (×3). Its kinetic energy is 55% Zn and 45% Se. In a polar crystal these are the transverse frequencies.", "Each element's frequency in cm⁻¹, if one of its atoms moved in every primitive cell, all in step, with the other atoms held, as a root mean square over sites and directions: Zn 151 and Se 137. The root mean square of all the frequencies at Γ, with the three acoustic ones as zero, is 144 cm⁻¹."]}, "run_times": {"this_calculation": ["Our DFT code, r²SCAN DFPT Γ-point phonons with their ground state (2 atoms, 7×7×7 k-mesh): 9 s on 4 vCPUs (Intel Xeon)."]}}